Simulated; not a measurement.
{"formula": "Sc3Cu9Ga2", "space_group": "Immm", "property": "relaxed structure and formation energy", "method": {"name": "r²SCAN", "program": "dft", "known_error": "On alloys and other crystals with few anions or none in our tests, it missed measured formation enthalpies by 0.05 eV per atom and volumes by 1.5% on average. Its competing phases and elements may have used any of our builds. Put on one zero, their energies agreed within 0.13 meV per atom in nine of ten, but about one magnetic run in fifty ended in another state."}, "notes": ["A learned potential took the relaxation's first steps, and DFT finished it. No distortion of lower symmetry was looked for, except any that an order of spins or orbitals brings, so the crystal may be unstable against one.", "The hull is built from a list of measured and predicted phases of these elements, in the same method. Most of those were relaxed by a learned potential and then loosely by DFT, which in a few left the potential's cell as it was.", "In our tests the cohesive energies of 22 transition metals missed by 0.4 eV per atom on average, and a compound carries its elements' errors in proportion.", "The states at the Fermi level are averaged over about 0.1 eV.", "A label such as Sc1 counts that element's sites, in the structure's order.", "The formation energy is relative to hcp Sc (ferromagnetic in r²SCAN, unlike the real metal; the moments lower that metal by about 40 meV per Sc atom), fcc Cu and α-Ga.", "Our list of phases has no other structure of this formula, so none was compared."], "values": {"formation_energy_eV_per_atom": -0.231, "energy_above_hull_meV_per_atom": 80, "cohesive_energy_eV_per_atom": 4.0, "band_gap_eV": 0.0, "states_at_fermi_level_per_eV_per_atom": 0.47, "unenhanced_sommerfeld_coefficient_mJ_per_K2_per_mol_of_atoms": 1.11, "density_g_per_cm3": 6.9, "volume_Å3_per_atom": 14.54, "magnetic_order": "none", "dimensions_of_bonding": 3, "is_polar": false, "nearest_neighbours_Å": {"Cu–Cu": 2.38, "Cu–Ga": 2.45, "Sc–Cu": 2.79}, "neighbours": {"Sc1": "12 Cu (4 at 2.85 and 8 at 3.11 Å), 4 Ga at 3.28 Å and 2 Sc at 3.50 Å", "Sc2": "14 Cu at 2.79 to 3.22 Å, 2 Ga at 2.96 Å and 1 Sc at 3.50 Å", "Cu1": "4 Cu at 2.39 Å, 4 Ga at 2.59 Å and 4 Sc at 3.22 Å", "Cu2": "4 Cu (1 at 2.39, 2 at 2.40 and 1 at 2.47 Å), 2 Ga at 2.59 Å and 4 Sc (1 at 2.85, 2 at 2.86 and 1 at 3.05 Å)", "Cu3": "4 Cu (1 at 2.38, 2 at 2.40 and 1 at 2.47 Å), 1 Ga at 2.45 Å and 5 Sc (2 at 2.79, 1 at 3.01 and 2 at 3.11 Å)", "Ga": "8 Cu (2 at 2.45 and 6 at 2.59 Å), 4 Sc (2 at 2.96 and 2 at 3.28 Å) and 1 Ga at 3.18 Å"}, "lowest_mixture_of_other_formulas": [{"formula": "ScCu5", "space_group": "F-43m", "share_of_atoms": 0.429, "formation_energy_eV_per_atom": -0.166, "structure_is_by_analogy": true}, {"formula": "ScCuGa", "space_group": "Imm2", "share_of_atoms": 0.429, "formation_energy_eV_per_atom": -0.561, "structure_is_from": "Alexandria"}, {"formula": "Cu", "share_of_atoms": 0.143}], "energy_above_that_mixture_meV_per_atom": 80}, "structure": {"cell": {"a": 4.08, "b": 8.323, "c": 11.988}, "sites": [["Sc", "2a", 0, 0, 0], ["Sc", "4i", 0, 0, 0.2919], ["Cu", "2d", 0.5, 0, 0.5], ["Cu", "8l", 0, 0.285, 0.1319], ["Cu", "8l", 0, 0.3568, 0.3316], ["Ga", "4h", 0, 0.191, 0.5]], "relaxed_in": "r²SCAN", "before_relaxation": {"source": "a calculated one from the Alexandria database", "space_group": "Immm", "cell": {"a": 4.144, "b": 8.411, "c": 12.058}, "sites": [["Sc", "2a", 0, 0, 0], ["Sc", "4i", 0, 0, 0.2911], ["Cu", "2d", 0.5, 0, 0.5], ["Cu", "8l", 0, 0.2846, 0.1335], ["Cu", "8l", 0, 0.3577, 0.3331], ["Ga", "4h", 0, 0.188, 0.5]]}}, "notes_on_the_results": {"notes": ["No lower state came from starting with parallel or opposed spins."]}, "run_times": {"relaxation_and_ground_state": ["The learned potential PET-MAD, first guess at the structure, which DFT may not use (14 atoms): 12 s on 4 vCPUs (AMD EPYC).", "r²SCAN single point, 8 runs (14 atoms): from 16 s to 59 s (both of those: 144 k-points, spin-polarised, light settings) on 4 vCPUs (Intel Xeon), summing to 4.0 min.", "r²SCAN single point, 4 runs: from 11 s (28 atoms, 72 k-points, spin-polarised, light settings) to 25 s (28 atoms, 96 k-points, spin-polarised, light settings) on 16 vCPUs, summing to 71 s.", "r²SCAN relaxation (14 atoms, 189 k-points, 6 steps): 12 s on 16 vCPUs (AMD EPYC).", "r²SCAN single point with band energies (14 atoms, 288 k-points, bands at 193 k-points): 21 s on 16 vCPUs (Intel Xeon).", "Together these used 45 vCPU-minutes."]}}